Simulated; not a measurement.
{"material": "amorphous SiO₂/largely crystalline HfO₂ with an oxide layer of 50% Nb and 50% Sc, at 10.9×10¹⁴ cations/cm²", "family": "thinner and thicker dipole layers between amorphous silica and largely crystalline hafnia", "design": {"dopant": "Nb", "codopant": "Sc", "share": 50, "cations": 12}, "added_cations_1e14_per_cm2": {"Nb": 5.44, "Sc": 5.44}, "method": "Learned potentials made this structure. NEP89 quenched the two films, and PET-MAD relaxed them, and then, with every mass set to 25 u, melted the middle of the stack at 5000 K, held it at 3200 K for 4.5 ps, cooled it to 1400 K in 9 ps and then to 100 K, and relaxed it. r²SCAN at 500 eV (PAW, Γ point, dipole correction) then relaxed it for up to 12 steps, towards 0.12 eV/Å. Atoms tagged 0 stayed where the potentials put them, and those tagged 2 moved as one body. The undoped stacks' and crystalline oxides' values were calculated beforehand in the DFT code, with the same PAW files. A threshold shift is the vacuum step of a blank, which is the same stack with a layer of HfO₂, less this stack's. The blank's layer has as many cations as this one. What HSE06 adds to the blank is taken from a blank with eight. No cell was tested for whether bonds still join the silica to the hafnia.", "check_against_measurements": "At this dose the method failed its check. With La, Al and Y, mean shifts from the blank were 0.37 V off, where predicting no shift gives 0.29, though the three came out in the measured order. From the stack with no layer, which wasn't the check's zero, they were 0.20 V off. The measured values were interpolated or scaled from other doses, and the other elements and quantities are unchecked at this one. No measured shift was compared for Nb. Measured with Sc alone, in other stacks: −0.05 V for a whole film of its oxide, with fixed charge taken out (Adachi et al., ECS Transactions 11(4), 157, 2007).", "limits": "There is no silicon channel, gate metal or fixed charge, and the layer was put at the interface by hand. The potentials have no explicit long-range electrostatics. PET-MAD's energies favour large dipoles more than r²SCAN's do, so it probably exaggerates differences between layers. The slab's free faces can set its gap. The melt's height is fixed by an assumed volume for each oxide, which the added thickness mostly repeats.", "note": "This is one small glass. Its step scatters from glass to glass by 0.6 to 1.2 V, depending on the layer, so only the mean of many is a prediction. A state's shares are as the DFT code divides it among the atoms, and another division would give other shares.", "zero_of_the_shifts": "The blank only adds HfO₂ to HfO₂, which should shift nothing, yet its vacuum step lies 0.41 ± 0.05 V from that of the stack with no layer, for an unknown cause. So the zero of these shifts is unsure by about that much, and those from the blank were mostly more negative than the measured ones. This layer's mean shift is negative from the blank and positive from the stack with no layer, so the calculation doesn't show which way it moves a threshold.", "threshold_shift_of_all_cells_V": {"mean": -0.199, "standard_error": 0.065, "cells": 128, "mean_from_the_stack_with_no_layer": 0.211}, "r2SCAN": {"vacuum_step_hafnia_less_silica_eV": -0.449, "slab_gap_eV": 3.363, "highest_filled_state_shares": {"Si": 0.0, "O": 0.93, "Hf": 0.03, "Sc": 0.03, "Nb": 0.01}, "lowest_empty_state_shares": {"Si": 0.0, "O": 0.3, "Hf": 0.01, "Sc": 0.04, "Nb": 0.65}, "threshold_shift_V": -0.865, "largest_force_left_eV_per_angstrom": 0.092, "dopants": {"Nb": {"effective_coordination_number": 4.85, "oxygen_bond_angstrom": 1.926, "share_of_its_oxygens_on_Si": 0.07, "share_of_its_oxygens_on_Hf": 0.52}, "Sc": {"effective_coordination_number": 4.38, "oxygen_bond_angstrom": 2.042, "share_of_its_oxygens_on_Si": 0.26, "share_of_its_oxygens_on_Hf": 0.39}}, "Si_O_Si_bridges": 44, "oxygens_on_one_Si": 8, "O_O_bonds": 0}, "structure_from_the_learned_potentials": {"cell_angstrom": [10.5, 10.5, 30.0], "elements": "Si Si Si Si O Si O O O O O O O O Si O Si O O O O Si Si O Si O Si Si O Si O Si O O Si O O Si Si O Si O O O Si O Si O O O O O O O O Si O O O Si O O O O O O Si O O O Si O O O O Hf Hf Hf O O Hf O Hf O Hf O O Hf O O Hf Hf O O Hf Hf O O Hf Hf O O O O Hf O O Hf O Hf O O Hf O O O O O O O Hf O O O O Hf Hf O O O O O Hf Hf O O O O O O O O Hf Hf O Sc Nb O Sc O O Sc Sc Nb O O O O O O O O O O O O Nb O Sc O Nb Nb O O Nb O Sc O O O", "tags": "101101010100101010011001100100000010100100011100110111110010110101011110122222222111122111122121111111221112212121212212111211212211122212122222111111111111111111111111111111111111", "positions_angstrom": [[5.85, 10.142, 11.54], [0.029, 0.477, 5.999], [5.091, 2.512, 11.659], [1.904, 0.699, 9.716], [0.359, 4.674, 5.36], [7.976, 3.627, 11.299], [9.82, 3.483, 7.382], [8.892, 2.833, 12.406], [0.684, 6.24, 7.569], [7.44, 10.232, 11.803], [0.181, 1.954, 5.347], [3.672, 9.9, 7.651], [1.645, 4.238, 12.072], [10.15, 7.222, 5.371], [4.391, 4.029, 9.242], [7.643, 7.976, 5.449], [10.294, 6.18, 8.913], [6.54, 6.491, 7.247], [8.519, 3.264, 5.079], [5.189, 0.985, 12.113], [1.958, 6.659, 11.487], [5.299, 6.483, 8.259], [2.772, 0.63, 7.05], [3.804, 3.043, 12.478], [8.607, 9.292, 11.182], [7.267, 3.893, 7.301], [9.726, 9.904, 8.52], [2.212, 2.706, 12.334], [4.418, 3.445, 7.75], [9.18, 8.419, 5.875], [9.658, 9.838, 5.2], [4.358, 3.107, 6.18], [4.987, 6.878, 5.168], [2.139, 1.494, 8.278], [7.879, 6.552, 12.302], [1.559, 10.446, 6.207], [5.207, 8.895, 12.323], [0.732, 6.16, 5.939], [6.57, 6.749, 5.658], [5.461, 10.144, 9.932], [3.713, 6.039, 5.831], [9.44, 8.628, 7.494], [3.912, 6.239, 7.435], [4.743, 2.703, 10.087], [4.277, 9.409, 9.116], [3.968, 7.05, 13.685], [8.556, 4.02, 8.256], [9.779, 0.637, 7.444], [5.418, 2.008, 16.497], [10.137, 1.653, 15.528], [2.232, 6.563, 5.438], [6.471, 3.292, 11.843], [5.464, 5.27, 9.321], [10.458, 7.585, 9.673], [8.291, 3.269, 9.711], [1.804, 5.196, 10.757], [7.074, 5.351, 5.008], [8.817, 5.601, 8.579], [10.08, 4.024, 14.812], [9.993, 3.36, 5.77], [1.91, 1.683, 11.012], [2.9, 9.84, 10.052], [3.708, 4.437, 5.483], [0.602, 10.214, 9.441], [3.584, 1.677, 6.091], [8.033, 7.781, 11.261], [7.146, 3.866, 5.676], [3.02, 4.659, 9.836], [4.866, 7.901, 8.993], [8.593, 9.834, 9.63], [5.378, 7.8, 13.542], [5.812, 2.971, 5.446], [1.995, 3.203, 20.107], [0.755, 6.639, 24.939], [7.758, 6.638, 24.932], [4.258, 0.02, 23.461], [6.007, 2.684, 24.562], [7.757, 0.022, 23.463], [6.007, 4.155, 23.169], [9.509, 6.683, 22.976], [9.506, 2.684, 24.568], [1.579, 2.262, 13.713], [4.139, 9.376, 19.624], [7.815, 5.46, 21.367], [0.768, 9.275, 19.182], [6.008, 6.682, 22.976], [9.508, 4.155, 23.178], [4.023, 3.962, 19.713], [8.9, 6.456, 13.523], [1.132, 6.341, 17.44], [7.85, 9.686, 18.98], [7.758, 5.269, 23.459], [7.753, 3.832, 24.989], [0.747, 5.56, 21.172], [0.758, 5.271, 23.464], [5.92, 6.923, 20.769], [7.686, 2.704, 21.153], [7.831, 0.25, 17.358], [0.663, 4.502, 19.233], [2.605, 1.46, 20.864], [1.102, 3.715, 17.359], [9.406, 8.1, 18.883], [2.504, 1.435, 22.979], [2.506, 9.408, 23.178], [9.426, 1.426, 20.911], [4.241, 0.195, 21.314], [9.346, 5.63, 19.338], [0.755, 0.022, 23.465], [6.009, 1.432, 22.979], [7.995, 6.482, 17.87], [2.503, 6.686, 22.981], [3.92, 1.9, 18.955], [4.257, 5.27, 23.46], [5.919, 8.529, 14.924], [4.259, 6.636, 24.935], [4.207, 8.04, 21.213], [9.506, 9.406, 23.173], [4.258, 3.829, 24.987], [4.301, 2.716, 21.302], [6.008, 9.404, 23.172], [5.949, 1.539, 20.823], [9.66, 0.144, 19.374], [7.617, 8.024, 20.676], [0.756, 1.389, 24.94], [5.984, 10.488, 19.47], [9.428, 7.034, 20.839], [2.507, 2.684, 24.565], [0.761, 0.641, 21.396], [7.756, 9.08, 24.989], [0.754, 9.082, 24.99], [0.644, 8.123, 20.931], [4.286, 5.467, 21.175], [2.479, 6.86, 20.814], [2.506, 7.934, 24.566], [4.258, 9.079, 24.989], [0.757, 3.832, 24.992], [5.267, 7.81, 18.966], [7.757, 1.389, 24.938], [2.592, 5.443, 19.214], [4.256, 1.387, 24.934], [2.507, 4.156, 23.176], [9.506, 1.435, 22.982], [6.007, 7.932, 24.562], [9.506, 7.933, 24.562], [6.769, 5.774, 16.382], [1.062, 8.479, 10.93], [0.237, 7.813, 16.115], [10.081, 9.333, 11.836], [8.457, 5.343, 15.048], [2.494, 1.705, 16.246], [7.832, 0.773, 14.365], [2.338, 6.103, 13.65], [5.247, 8.018, 16.894], [3.981, 1.199, 17.226], [9.386, 6.371, 16.449], [9.394, 8.851, 15.424], [4.242, 4.324, 17.626], [2.338, 4.686, 15.212], [3.711, 6.851, 16.475], [7.242, 8.306, 17.409], [6.404, 6.647, 12.993], [7.488, 3.466, 15.097], [8.078, 5.223, 11.396], [0.994, 9.116, 17.203], [8.038, 4.052, 17.926], [2.342, 0.061, 19.405], [8.728, 2.332, 14.304], [6.066, 3.201, 19.396], [7.687, 9.758, 15.721], [7.782, 0.248, 21.272], [1.013, 2.921, 15.561], [7.831, 4.118, 19.85], [4.295, 9.809, 17.385], [9.741, 3.173, 19.891], [2.712, 5.444, 16.967], [0.467, 5.063, 9.887], [6.249, 3.831, 17.024], [6.597, 5.678, 19.246], [1.236, 7.376, 14.623], [2.519, 8.104, 19.262]]}, "structure_after_r2SCAN": {"cell_angstrom": [10.5, 10.5, 30.0], "elements": "Si Si Si Si O Si O O O O O O O O Si O Si O O O O Si Si O Si O Si Si O Si O Si O O Si O O Si Si O Si O O O Si O Si O O O O O O O O Si O O O Si O O O O O O Si O O O Si O O O O Hf Hf Hf O O Hf O Hf O Hf O O Hf O O Hf Hf O O Hf Hf O O Hf Hf O O O O Hf O O Hf O Hf O O Hf O O O O O O O Hf O O O O Hf Hf O O O O O Hf Hf O O O O O O O O Hf Hf O Sc Nb O Sc O O Sc Sc Nb O O O O O O O O O O O O Nb O Sc O Nb Nb O O Nb O Sc O O O", "tags": "101101010100101010011001100100000010100100011100110111110010110101011110122222222111122111122121111111221112212121212212111211212211122212122222111111111111111111111111111111111111", "positions_angstrom": [[5.827, 10.074, 11.457], [0.029, 0.477, 5.999], [5.094, 2.434, 11.643], [1.91, 0.662, 9.692], [0.359, 4.674, 5.36], [7.982, 3.518, 11.218], [9.82, 3.483, 7.382], [8.945, 2.72, 12.256], [0.684, 6.24, 7.569], [7.401, 10.115, 11.777], [0.181, 1.954, 5.347], [3.672, 9.9, 7.651], [1.678, 4.195, 12.002], [10.15, 7.222, 5.371], [4.406, 4.015, 9.239], [7.643, 7.976, 5.449], [10.295, 6.172, 8.91], [6.54, 6.491, 7.247], [8.519, 3.264, 5.079], [5.146, 0.892, 12.065], [1.962, 6.611, 11.387], [5.299, 6.483, 8.259], [2.772, 0.63, 7.05], [3.816, 2.98, 12.466], [8.584, 9.234, 11.119], [7.267, 3.893, 7.301], [9.726, 9.904, 8.52], [2.227, 2.661, 12.269], [4.418, 3.445, 7.75], [9.18, 8.419, 5.875], [9.658, 9.838, 5.2], [4.358, 3.107, 6.18], [4.987, 6.878, 5.168], [2.139, 1.494, 8.278], [7.952, 6.478, 12.106], [1.559, 10.446, 6.207], [5.162, 8.762, 12.095], [0.732, 6.16, 5.939], [6.57, 6.749, 5.658], [5.486, 10.168, 9.842], [3.713, 6.039, 5.831], [9.44, 8.628, 7.494], [3.912, 6.239, 7.435], [4.75, 2.686, 10.076], [4.279, 9.399, 9.1], [4.039, 6.836, 13.421], [8.556, 4.02, 8.256], [9.779, 0.637, 7.444], [5.335, 1.904, 16.162], [10.047, 1.529, 15.334], [2.232, 6.563, 5.438], [6.502, 3.16, 11.819], [5.462, 5.267, 9.32], [10.477, 7.574, 9.667], [8.285, 3.174, 9.634], [1.8, 5.151, 10.686], [7.074, 5.351, 5.008], [8.817, 5.601, 8.579], [9.995, 3.914, 14.641], [9.993, 3.36, 5.77], [1.93, 1.66, 10.955], [2.917, 9.824, 10.038], [3.708, 4.437, 5.483], [0.609, 10.182, 9.429], [3.584, 1.677, 6.091], [8.057, 7.705, 11.057], [7.146, 3.866, 5.676], [3.006, 4.622, 9.764], [4.864, 7.894, 8.991], [8.581, 9.872, 9.607], [5.39, 7.673, 13.313], [5.812, 2.971, 5.446], [1.966, 3.042, 19.798], [0.718, 6.441, 24.591], [7.722, 6.441, 24.584], [4.221, -0.178, 23.113], [5.97, 2.487, 24.214], [7.721, -0.176, 23.115], [5.971, 3.957, 22.821], [9.473, 6.486, 22.628], [9.47, 2.486, 24.22], [1.518, 2.145, 13.567], [4.099, 9.211, 19.28], [7.79, 5.259, 21.021], [0.735, 9.128, 18.858], [5.972, 6.485, 22.628], [9.472, 3.958, 22.83], [3.966, 3.804, 19.387], [9.038, 6.365, 13.263], [1.086, 6.314, 17.076], [7.827, 9.571, 18.712], [7.721, 5.072, 23.11], [7.717, 3.634, 24.641], [0.704, 5.383, 20.865], [0.721, 5.074, 23.116], [5.867, 6.743, 20.432], [7.641, 2.505, 20.792], [7.789, 0.19, 17.128], [0.603, 4.332, 19.0], [2.568, 1.282, 20.525], [1.064, 3.625, 17.126], [9.372, 7.968, 18.579], [2.468, 1.238, 22.631], [2.47, 9.21, 22.83], [9.398, 1.255, 20.572], [4.189, 0.02, 20.97], [9.318, 5.489, 19.016], [0.719, -0.176, 23.116], [5.973, 1.234, 22.63], [7.978, 6.407, 17.596], [2.467, 6.488, 22.632], [3.914, 1.74, 18.638], [4.221, 5.073, 23.112], [5.886, 8.447, 14.669], [4.222, 6.439, 24.586], [4.164, 7.876, 20.882], [9.47, 9.209, 22.824], [4.222, 3.632, 24.639], [4.267, 2.549, 20.97], [5.972, 9.206, 22.824], [5.893, 1.381, 20.478], [9.658, 0.006, 19.035], [7.573, 7.825, 20.34], [0.72, 1.192, 24.591], [5.928, 10.313, 19.154], [9.395, 6.873, 20.53], [2.471, 2.486, 24.216], [0.733, 0.439, 21.042], [7.719, 8.883, 24.641], [0.718, 8.884, 24.642], [0.62, 7.944, 20.605], [4.255, 5.294, 20.829], [2.44, 6.721, 20.486], [2.47, 7.737, 24.218], [4.221, 8.881, 24.64], [0.721, 3.634, 24.644], [5.2, 7.607, 18.634], [7.721, 1.192, 24.59], [2.517, 5.306, 18.887], [4.22, 1.19, 24.585], [2.471, 3.959, 22.827], [9.47, 1.237, 22.634], [5.971, 7.735, 24.214], [9.47, 7.736, 24.214], [6.696, 5.742, 16.11], [1.046, 8.436, 10.985], [0.185, 7.767, 15.757], [10.032, 9.294, 11.813], [8.393, 5.275, 14.776], [2.41, 1.567, 16.021], [7.685, 0.736, 14.182], [2.342, 6.008, 13.502], [5.226, 7.808, 16.585], [3.947, 1.035, 16.907], [9.322, 6.329, 16.135], [9.313, 8.795, 15.116], [4.2, 4.226, 17.337], [2.243, 4.543, 14.974], [3.639, 6.713, 16.093], [7.203, 8.228, 17.138], [6.511, 6.581, 12.846], [7.392, 3.425, 14.84], [8.046, 5.117, 11.247], [0.929, 9.039, 16.869], [8.008, 3.933, 17.574], [2.321, -0.09, 19.036], [8.657, 2.239, 14.149], [6.024, 3.061, 19.059], [7.597, 9.682, 15.51], [7.772, 0.05, 20.892], [0.936, 2.805, 15.376], [7.783, 3.946, 19.495], [4.29, 9.647, 17.052], [9.685, 3.007, 19.565], [2.642, 5.355, 16.717], [0.445, 5.016, 9.852], [6.194, 3.755, 16.698], [6.568, 5.521, 18.908], [1.231, 7.413, 14.26], [2.476, 7.948, 18.923]]}, "run_times": ["melt and quench of 2 cells with the learned potential PET-MAD, 64 runs (180 atoms): 2,268 to 5,567 s each on 4 vCPUs (AMD EPYC, Intel Xeon).", "r²SCAN relaxation, 128 runs (180 atoms): 93 to 1,139 s each on 16 vCPUs (AMD EPYC, Intel Xeon).", "HSE06 single point, 4 runs (180 atoms): 490 to 1,133 s each on 16 vCPUs (AMD EPYC, Intel Xeon)."]}